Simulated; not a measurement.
{"formula": "MgPd2As", "space_group": "Cmcm", "property": "electric field gradients and quadrupole couplings", "method": {"name": "r²SCAN", "program": "dft", "known_error": "In our tests on 74 crystals, 83 quadrupole couplings of various elements lay typically 10% from the measured ones, and within 25% four times in five, though small ones can be far off."}, "notes": ["The gradients are for atoms at rest. Vzz is the tensor's principal value of largest size. A coupling is the size of eQVzz/h, for the isotope's tabulated quadrupole moment Q (Stone, IAEA, INDC(NDS)-0833, 2021)."], "caution": "Some of these results are doubtful; see the notes after them.", "values": {"sites": {"Mg": {"Vzz_1e21_V_per_m2": 1.02, "asymmetry": 0.57, "isotope": "25Mg", "quadrupole_coupling_size_MHz": 4.92, "highest_NQR_line_MHz": 1.4}, "Pd": {"Vzz_1e21_V_per_m2": null}, "As": {"Vzz_1e21_V_per_m2": -6.16, "asymmetry": 0.53, "Vzz_axis": "along c", "isotope": "75As", "quadrupole_coupling_size_MHz": 46.3, "highest_NQR_line_MHz": 24.2}}}, "structure": {"cell": {"a": 3.415, "b": 10.668, "c": 7.199}, "sites": [["Mg", "4c", 0, 0.0281, 0.25], ["Pd", "8f", 0, 0.3675, 0.0516], ["As", "4c", 0, 0.7519, 0.25]], "relaxed_in": "r²SCAN", "starting_structure": "a calculated one from the Alexandria database"}, "ground_state": {"method": "r²SCAN", "program": "dft", "energy_above_hull_meV_per_atom": 51, "magnetic_order": "none"}, "notes_on_the_results": {"notes": ["In 10²¹ V/m², Vzz comes out as +4.36 (asymmetry 0.28) at Pd. That isn't given as a value, since it's what is left of large parts that cancel, on which our codes have disagreed.", "By Löwdin's projections, As's p orbital along the axis of Vzz holds 1.31 electrons, and the two across it 1.26 each on average. These counts move charge from anions to cations, so they compare only between sites with like neighbours, and to about 0.03 electron. In our tests an imbalance of under 0.2 electron followed the gradient poorly.", "At Mg, a coarser mesh of k-points may change the gradient by up to a quarter, or by 0.04 × 10²¹ V/m² where it is small.", "The remaining notes are on the crystal's structure and ground state.", "Another structure of this formula, one from Alexandria in space group Pnma, lies 35 meV per atom below the crystal."]}, "run_times": {"this_property": ["r²SCAN single point with electric field gradients, 2 runs (8 atoms): 14 s (1,500 k-points) and 22 s (3,072 k-points) on 16 vCPUs.", "r²SCAN single point (8 atoms, 750 k-points): 28 s on 4 vCPUs (AMD EPYC).", "Together these used 11 vCPU-minutes."]}}